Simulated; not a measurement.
{"formula": "Al2Se3", "space_group": "I4_1md", "property": "refractive index and optical absorption", "method": {"name": "r²SCAN+rVV10 by independent particles, moved to HSE06's gap, without excitons, local fields, phonons or spin–orbit coupling", "program": "dft", "known_error": "In our tests on 54 crystals with direct gaps over 1.2 eV, it missed the refractive index measured below the gap by 3% on average, while Abbe numbers were about a quarter too high, and absorption near the edge was often only half the measured."}, "notes": ["The onsets share the error of HSE06's gap. In our tests on 150 semiconductors to which it gave 1 to 4 eV, HSE06 missed the measured gap by 0.3 eV on average, and was up to about 1 eV too narrow in ionic ones.", "The remaining notes are on the crystal's structure and ground state.", "The gap in r²SCAN+rVV10 is typically 20 to 30% too narrow, by our tests."], "caution": "Some of these results are doubtful; see the notes after them.", "structure": {"cell": {"a": 7.055, "c": 10.935}, "sites": [["Al", "8b", 0, 0.2296, 0], ["Se", "4a", 0, 0, 0.6255], ["Se", "8b", 0, 0.2458, 0.2196]], "relaxed_in": "r²SCAN+rVV10", "starting_structure": "a calculated one from the Open Quantum Materials Database"}, "values": {"refractive_index_at_long_wavelengths": 2.24, "electronic_permittivity": 5.0, "refractive_index_at_589_nm": 2.33, "birefringence_at_long_wavelengths": 0.001, "birefringence_at_589_nm": 0.004, "abbe_number": 18, "onset_of_direct_absorption_at_1_per_μm_eV": 3.97, "onset_above_band_gap_eV": 0.53, "onset_of_direct_absorption_at_10_per_μm_eV": 4.4, "direct_absorption_at_589_nm_per_μm": 0, "efficiency_of_an_ideal_solar_cell_0.5_μm_thick_by_direct_absorption_percent": 0.7}, "ground_state": {"method": "r²SCAN+rVV10", "program": "dft", "energy_above_hull_meV_per_atom": 25, "magnetic_order": "none"}, "notes_on_the_results": {"notes": ["Every transition is moved up by 0.45 eV, which makes the least direct gap 3.44 eV, as in HSE06. That is also its band gap.", "The transition across r²SCAN+rVV10's least direct gap, at Γ, is allowed: its Kane energy 2|p|²/m is 1.47 eV, as a mean over polarisations (2.2 across c and 0.00 along c). That is summed over the 2 transitions within about 0.03 eV of the lowest.", "Direct absorption that is under 1 per μm, but can still matter in a thick piece, begins at the least direct gap of 3.44 eV.", "Some polarisation reaches 1 per μm at 3.59 eV, and at 4.05 eV all of them do, a spread of 0.46 eV. By axis, it is first reached at 3.59 eV across c and 4.05 eV along c.", "Up to 10 eV, the mean ε₂, smoothed by 0.1 eV, has a peak of 12 at 6.0 eV.", "Spin–orbit coupling, which is left out, narrows the band gap by 0.08 eV, and may move the onsets by as much.", "The remaining notes are on the crystal's structure and ground state.", "The crystal lies 25 meV per atom above another structure of this formula, one built by analogy with a form of GaCrSe₃, in space group Pnma.", "Another structure of this formula, a measured one (COD 2310488) in space group Cc, lies 20 meV per atom below the crystal."]}, "run_times": {"this_property": ["HSE06 single point with band energies (10 atoms, 75 k-points, bands at 5 k-points): 26 s on 16 vCPUs (AMD EPYC).", "r²SCAN+rVV10 single point with independent-particle optics (10 atoms, 75 k-points, 103 bands, k·p interpolation between the k-points): 49 s on 4 vCPUs (AMD EPYC).", "r²SCAN+rVV10 single point with independent-particle optics (10 atoms, 75 k-points, 1 k-point for the optics, 22 empty bands): 37 s on 4 vCPUs (AMD EPYC).", "Together these used 13 vCPU-minutes."]}}